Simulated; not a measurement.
{"formula": "K2CeI2Cl4", "space_group": "C2/m", "property": "refractive index and optical absorption", "method": {"name": "r²SCAN+rVV10 by independent particles, moved to HSE06's gap, without excitons, local fields, phonons or spin–orbit coupling", "program": "dft", "known_error": "In our tests on 54 crystals with direct gaps over 1.2 eV, it missed the refractive index measured below the gap by 3% on average, while Abbe numbers were about a quarter too high, and absorption near the edge was often only half the measured."}, "notes": ["If p, d or f levels of I form a band edge, spin–orbit coupling mixes them, which can brighten a weak or forbidden transition, though not one that parity forbids. r²SCAN+rVV10 misplaces the f levels of Ce, so the transitions from or to them are unreliable.", "The onsets share the error of HSE06's gap. In our three tests on gaps that end in an empty f level, HSE06 without spin–orbit coupling lay 0 to 1.1 eV above the measured optical gap.", "The remaining notes are on the crystal's structure and ground state.", "The gap of a halide in r²SCAN+rVV10 is typically 25 to 35% too narrow, by our tests.", "With spin–orbit coupling a gap in r²SCAN+rVV10 is usually too narrow, so it needn't be nearer the real one than the gap without."], "caution": "Some of these results are doubtful; see the notes after them.", "structure": {"cell": {"a": 13.233, "b": 7.354, "c": 7.836, "beta": 125.05}, "sites": [["K", "4i", 0.2444, 0, 0.7949], ["Ce", "2a", 0, 0, 0], ["I", "4i", 0.2671, 0, 0.3669], ["Cl", "8j", 0.0559, 0.248, 0.8262]], "relaxed_in": "r²SCAN+rVV10", "starting_structure": "a calculated one, made by putting other elements into a structure from the Materials Project or the Crystallography Open Database and relaxing it with the learned potential PET-OMat"}, "values": {"refractive_index_at_long_wavelengths": 1.89, "electronic_permittivity": 3.58, "refractive_index_at_589_nm": 2.06, "refractive_index_at_589_nm_by_polarisation": {"along b": 1.94, "at 15° from c": 1.96, "at 50° from a": 2.27}, "birefringence_at_long_wavelengths": 0.174, "birefringence_at_589_nm": 0.334, "abbe_number": null, "onset_of_direct_absorption_at_1_per_μm_eV": 2.47, "onset_above_band_gap_eV": 0.27, "onset_of_direct_absorption_at_10_per_μm_eV": 2.54, "direct_absorption_at_589_nm_per_μm": 0, "efficiency_of_an_ideal_solar_cell_0.5_μm_thick_by_direct_absorption_percent": 11.8}, "ground_state": {"method": "r²SCAN+rVV10", "program": "dft", "energy_above_hull_meV_per_atom": 93, "magnetic_order": "none"}, "notes_on_the_results": {"notes": ["Every transition is moved up by 1.10 eV, which makes the least direct gap 2.30 eV, as in HSE06. The band gap in HSE06 is 2.20 eV, and without phonons nothing is absorbed between the two.", "The transition across r²SCAN+rVV10's least direct gap, at Γ, is forbidden or nearly so: its Kane energy 2|p|²/m is under 0.01 eV. No transition at that point up to 3.0 eV higher has a mean Kane energy of 1 eV.", "The polarisations' onsets lie close together: their spread, from where one reaches 1 per μm to where all do, is 0.05 eV.", "Up to 9 eV, the mean ε₂, smoothed by 0.1 eV, has peaks of 2.9 at 2.8 eV, 3.3 at 3.9 eV, 1.8 at 6.0 eV and 4.8 at 8.1 eV.", "The mean index rises by 0.3147 from 656 to 486 nm, for an Abbe number of 3.4, which doesn't count, since the crystal absorbs at or near those wavelengths.", "Sunlight (AM1.5G) offers 10.6 mA/cm² above the band gap of 2.20 eV, of which a film 500 nm thick on a mirror, with no reflection at its front, absorbs 6.8 by direct transitions. With only the radiative loss of a perfect absorber with that gap, a film's efficiency would be 11.8%.", "Spin–orbit coupling, which is left out, narrows the least direct gap by 0.30 eV, and may move the onsets by as much. The absorption at 589 nm could then be much stronger."]}, "run_times": {"this_property": ["HSE06 single point with band energies (9 atoms, 48 k-points, bands at 4 k-points): 2.0 min on 16 vCPUs (AMD EPYC).", "r²SCAN+rVV10 single point with independent-particle optics (9 atoms, 48 k-points, 24-point k-mesh for the optics, 112 bands, k·p interpolation between the k-points): 41 s on 4 vCPUs (AMD EPYC).", "r²SCAN+rVV10 single point with independent-particle optics (9 atoms, 48 k-points, 1 k-point for the optics, 28 empty bands): 43 s on 4 vCPUs (AMD EPYC).", "Together these used 38 vCPU-minutes."]}}